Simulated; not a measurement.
{"formula": "Sr4SnRuO8", "space_group": "P4/mmm", "property": "Mössbauer parameters", "of": {"nucleus": "99Ru"}, "method": {"name": "r²SCAN", "program": "dft", "known_error": "In our tests its isomer shifts missed 11 measured ones by 0.06 mm/s on average, of a range of 1.9."}, "notes": ["The parameters are for atoms at rest. Velocities are for the γ ray of 89.4 keV. The coupling is eQVzz, for the excited level's tabulated quadrupole moment Q of +231 mb (Stone, IAEA, INDC(NDS)-0833, 2021).", "The hyperfine field rests on the calculated magnetic order, leaves out its orbital and dipolar parts, which can be as large, and isn't given as a value. In our tests on two oxides, with parallel spins, it was 0.9 and 2.9 times the measured one.", "The isomer shift is against Ru metal, from the density at the nucleus by a straight line that is fitted to the measured shifts of 11 sites. Four of those are complex ions, which we calculated in salts of our own choice. We haven't compared this nucleus's calculated couplings with measured ones.", "Spin–orbit coupling is left out, which can move the gradients at and beside Sn. In our tests it moved some heavy elements' by next to nothing, and Bi's in Bi₂Se₃ by over half.", "The gradients are those of the magnetic state, whose order, uneven filling of the orbitals or slight distortion can give a site a gradient or an asymmetry that the structure's symmetry forbids.", "The gradient at Ru depends on how its open d shell is filled, which spin–orbit coupling, left out here, can change. In our tests on four salts of Fe with nearly degenerate d orbitals, the splittings were mostly 1.6 to 3 times too large.", "The remaining notes are on the crystal's structure and ground state.", "Without a U, r²SCAN can turn an insulating oxide or halide with moments into a metal.", "The magnetic orders were compared without spin–orbit coupling, which is strong on Ru, and can change which is lowest.", "r²SCAN can give a metal moments that are too large, or that the real one lacks, and can choose the wrong order."], "caution": "The crystal's structure or ground state is in some doubt; see the notes after the results.", "structure": {"cell": {"a": 3.975, "c": 12.648}, "sites": [["Sr", "2g", 0, 0, 0.3572], ["Sr", "2h", 0.5, 0.5, 0.1493], ["Sn", "1a", 0, 0, 0], ["Ru", "1d", 0.5, 0.5, 0.5], ["O", "2e", 0, 0.5, 0.5], ["O", "2f", 0, 0.5, 0], ["O", "2g", 0, 0, 0.1649], ["O", "2h", 0.5, 0.5, 0.3399]], "relaxed_in": "r²SCAN", "starting_structure": "a calculated one, made by putting other elements into a structure from the Materials Project or the Crystallography Open Database and relaxing it with the learned potential PET-OMat"}, "values": {"sites": {"Ru": {"isomer_shift_mm_per_s": -0.33, "quadrupole_coupling_mm_per_s": -0.5, "Vzz_1e21_V_per_m2": -6.48, "asymmetry": 0, "Vzz_axis": "along c (towards a neighbouring O)", "contact_hyperfine_field_T": null}}}, "ground_state": {"method": "r²SCAN", "program": "dft", "energy_above_hull_meV_per_atom": 15, "magnetic_order": "ferromagnetic", "kind_of_order_is_decided_in_this_method": false}, "notes_on_the_results": {"notes": ["At Ru the calculation gives a contact hyperfine field of −36.5 T, counted as positive along the crystal's net spin moment.", "By Löwdin's projections, Ru's d orbitals hold 6.25 electrons, and dxy + dx²−y² − (dxz + dyz)/2 − dz² is −0.06, with z along the axis of Vzz. These counts move charge from anions to cations, so they compare only between sites with like neighbours, and to about 0.03 electron. A positive imbalance makes Vzz more positive, but uneven p orbitals, which aren't counted, often outweigh it.", "The remaining notes are on the crystal's structure and ground state.", "The magnetic order is undecided, since the lowest states are too close to rank with confidence."]}, "run_times": {"this_property": ["r²SCAN single point with electric field gradients, 2 runs (14 atoms, spin-polarised): 26 s (486 k-points) and 35 s (972 k-points) on 16 vCPUs (AMD EPYC).", "r²SCAN single point (14 atoms, 512 k-points, spin-polarised): 24 s on 16 vCPUs (AMD EPYC).", "Together these used 23 vCPU-minutes."]}}